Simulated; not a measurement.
{"formula": "Pt2As", "space_group": "C2/m", "property": "optical response and colour of a metal", "method": {"name": "r²SCAN", "program": "dft", "known_error": "In our tests on 21 metals, its reflectance near 633 nm missed the measured one by 4 percentage points in the median, but by 19 to 28 in copper, TiN and AuAl₂, and in an earlier test by 38 in VN."}, "notes": ["The spectrum is that of independent particles, without local fields or spin–orbit coupling. The free electrons' damping isn't calculated, but taken as 0.1 eV. The transitions between bands are smeared by 0.1 eV, and their lifetimes, which would smooth peaks and dips, are left out.", "A reflectance is a flat surface's at normal incidence, and the colour is that of its mirror reflection in daylight. They and ε are means over polarisations. The film is free-standing and has that mean ε, and the sunlight is AM1.5G. The sphere is far smaller than the wavelength, and a value for a range is a mean over photon energy.", "The lowest plasmon is taken as the first energy at which ε₁ rises through zero with an ε₂ under 2, or under 5 if that zero is sharp. The strongest peak of energy loss can lie far higher. Over 8 eV ε₁ often grazes zero, so the plasmon can be many eV wide, and another zero could have counted. Its energy hasn't been tested against measurement."], "structure": {"cell": {"a": 10.388, "b": 3.64, "c": 5.54, "beta": 108.85}, "sites": [["Pt", "4i", 0.0557, 0, 0.2742], ["Pt", "4i", 0.3639, 0, 0.3014], ["As", "4i", 0.3156, 0, 0.838]], "relaxed_in": "r²SCAN", "starting_structure": "a calculated one from the Alexandria database"}, "values": {"unscreened_plasma_energy_of_free_electrons_eV": 5.23, "least_unscreened_plasma_energy_over_polarisations_eV": 4.14, "polarisation_of_plasmon_and_onset": "in the direction in which the crystal conducts best", "lowest_plasmon_eV": 19.45, "interband_onset_eV": null, "reflectance_percent": {"450 nm": 52, "550 nm": 53, "633 nm": 59, "650 nm": 60}, "permittivity_at_633_nm": {"ε1": -5.5, "ε2": 19}, "interband_ε2": {"0.5 eV": 69, "0.75 eV": 60, "1 eV": 43, "1.25 eV": 31, "1.5 eV": 26, "2 eV": 18, "3 eV": 16, "5 eV": 9.5}, "plasmonic_quality_−ε1/ε2_at_633_nm": 0.28, "colour_CIELAB": {"L*": 79, "a*": 3, "b*": 2, "C*": 3}, "sunlight_absorbed_by_an_opaque_piece_percent": 37, "daylight_through_a_10_nm_film_percent": 25, "width_of_hyperbolic_range_eV": 0.0, "absorption_of_a_small_sphere_in_water_um2_per_um3": {"400 to 700 nm": 14, "700 to 1350 nm": 4.5}, "mean_interband_ε2_from_800_to_2500_nm": 44}, "ground_state": {"method": "r²SCAN", "program": "dft", "energy_above_hull_meV_per_atom": 86, "magnetic_order": "none"}, "notes_on_the_results": {"notes": ["The free electrons' plasma energy is 5.23 eV (6.0 at 6° from a, 5.4 along b and 4.1 nearly perpendicular to the ab plane). The plasmon is given for light polarised in the direction in which the crystal conducts best. That polarisation's ε₁ first rises through zero at 12.09 eV, but with an ε₂ of 2.2 that is too damped to count as a plasmon. With such a loss a zero counts only if its width is under a fifth of its energy, and this one's width is 5.41 eV. The lowest zero that is sharp, or has little loss, is the plasmon at 19.45 eV.", "For light polarised in the direction in which the crystal conducts best, the ε₂ of the transitions between bands is already over 1 at 0.3 eV, the lowest energy that is looked at, so no onset is given. A clear window, in which it stays under 1 just above the plasmon, is looked for only where the plasmon lies under 5 eV.", "At 633 nm, by axis, ε is −11 + 20i along a, −9.4 + 21i along b and 3.5 + 16i perpendicular to the ab plane. Depending on the polarisation, the reflectance runs from 47 to 65%, a contrast of 18 points.", "The absorption of a small sphere of it in water has no strong, clear peak between 0.5 and 5 eV, but rises to 54 μm² per μm³ by 5 eV. The sphere's plasmon needs ε₁ near −3.5 and a small ε₂.", "From 1.37 eV to 4.17 eV, ε₁ is negative for one polarisation and positive for another. But to count as hyperbolic it has to be larger in size than ε₂ in both, and no such range is 0.05 eV wide. Within that stretch it comes nearest at 2.20 eV, where ε is −6.7 + 18i at 3° from a and 5.8 + 15i nearly perpendicular to the ab plane.", "The remaining notes are on the crystal's structure and ground state.", "Another structure of this formula, one from Alexandria in space group P6_3/mmc, lies 58 meV per atom below the crystal."]}, "run_times": {"this_property": ["r²SCAN single point with independent-particle optics (6 atoms, 672 k-points, 336-point k-mesh for the optics, 103 bands, k·p interpolation between the k-points): 1.9 min on 4 vCPUs (Intel Xeon)."]}}